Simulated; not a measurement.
{"formula": "CsNaPbS2", "space_group": "C2/m", "property": "orbital make-up of the electronic states", "method": {"name": "r²SCAN+rVV10, with Löwdin's projections of the states", "program": "our DFT code", "known_error": "In our tests on 61 crystals, our DFT code and VASP agreed within 0.05 eV on a centre and 1 point on a share nine times in ten, but another choice of orbitals often changes a share by 10 to 60% of itself, and typically moves a centre by 0.1 eV, or by 0.3 for an early metal's d and 0.7 for a metal's p."}, "notes": ["Our DFT code projects the states on free atoms' orbitals, made orthogonal by Löwdin's method, and our own script averages over energy, so counts and shares are approximate.", "A shell's centre is the mean energy of the middle 80% of its filled states, over all its element's atoms, and its marks are the means around their 10% and 90% points. Its count includes its share of the bonds, so a formally empty shell has one too.", "Energies are from the valence-band top, and states are counted down to −17 eV. A shell may have gaps between its marks, so its centre is a mean and needn't be a level. Weight in a distant band can pull a mark far out, and the centre too.", "The shares of the highest filled and the lowest empty state are means over any states that are degenerate with them. Those within 0.3 eV can differ, since a flatter band nearby can outweigh that state.", "The rest of the states lies in shells that aren't named, such as most elements' outer s, or in no orbital, as between the atoms. Most metals' empty p shells aren't projected on, so their neighbours' counts and shares take in part of that weight.", "The empty d shell of Cs isn't projected on, so the other atoms' shares take in part of that weight.", "These states are calculated without spin–orbit coupling, which would split Cs 5p and Pb 6p.", "The remaining notes are on the crystal's structure and ground state.", "The gap in r²SCAN+rVV10 is typically 20 to 30% too narrow, by our tests.", "With spin–orbit coupling a gap in r²SCAN+rVV10 is usually too narrow, so it needn't be nearer the real one than the gap without."], "values": {"filled_shells": {"Cs 5p": {"electrons_per_atom": 6.0, "centre_eV": -8.43, "lower_mark_eV": -8.6, "upper_mark_eV": -8.3}, "Pb 6s": {"electrons_per_atom": 1.9, "centre_eV": -6.87, "lower_mark_eV": -9.9, "upper_mark_eV": -1.9}, "Pb 6p": {"electrons_per_atom": 1.7, "centre_eV": null, "lower_mark_eV": null, "upper_mark_eV": -1.1}, "S 3p": {"electrons_per_atom": 5.0, "centre_eV": -1.41, "lower_mark_eV": -3.0, "upper_mark_eV": -0.3}}, "shares_within_0.3_eV_of_the_valence_band_top_percent": {"S 3p": 80, "Pb 6s": 11, "Pb 6p": 5, "the rest": 4}, "shares_within_0.3_eV_of_the_conduction_band_bottom_percent": {"Pb 6p": 65, "S 3p": 8, "Pb 6s": 1, "the rest": 27}, "shares_of_the_highest_filled_state_percent": {"S 3p": 81, "Pb 6s": 12, "Pb 6p": 4, "the rest": 3}, "shares_of_the_lowest_empty_state_percent": {"Pb 6p": 65, "S 3p": 6, "the rest": 28}}, "structure": {"cell": {"a": 14.846, "b": 4.681, "c": 9.624, "beta": 94.09}, "sites": [["Cs", "4i", 0.1657, 0, 0.1751], ["Na", "4i", 0.1903, 0, 0.5632], ["Pb", "4i", 0.4487, 0, 0.2863], ["S", "4i", 0.1414, 0, 0.8222], ["S", "4i", 0.3727, 0, 0.5303]], "relaxed_in": "r²SCAN+rVV10", "starting_structure": "a calculated one from the Alexandria database"}, "ground_state": {"method": "r²SCAN+rVV10", "program": "our DFT code", "energy_above_hull_meV_per_atom": 46, "magnetic_order": "none"}, "notes_on_the_results": {"notes": ["Part of Pb 6p lies far down, among the s bands, which pull its lower mark down to −10.9 eV, and can pull its centre too, which comes out at −2.91 eV, so neither is given as a value.", "The highest energy at which Cs 5p holds most of the states is −8.30 eV, and the next band begins 0.65 eV above that."]}, "run_times": {"this_property": ["Our DFT code, r²SCAN+rVV10 single point with density of states (10 atoms, 108 k-points, 1,014-point k-mesh for the density of states): 48 s on 16 vCPUs (Intel Xeon)."]}}